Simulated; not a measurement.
{"material": "amorphous Sc₀.₈Hf₀.₂O₁.₃₇N₀.₁₅ on GaN", "family": "amorphous insulators on GaN and silicon carbide", "design": {"channel": "GaN", "host": "Sc", "guest": "Hf", "share": 0.2, "nitrogen": 0.1}, "what": "band alignment of amorphous Sc₀.₈Hf₀.₂O₁.₃₇N₀.₁₅ on GaN(0001)", "method": "The line-up is the mean of 10 stacks in r²SCAN, and the insulator's edges are the median of 6 vibrating cells in dielectric-dependent PBE0. All were quenched with the learned potential PET-MAD. The channel's edges are HSE06's, with spin–orbit coupling. The code is our DFT code, but for the channel's lattice and spin–orbit shift and the permittivity, which are VASP's. The interfaces are abrupt, with no interlayer. A stack has a gap if r²SCAN gives it over 0.3 eV at its one k-point. The others are averaged in, and the barriers are unsound if they are the majority. The optical permittivity is from r²SCAN in VASP.", "check_against_measurements": {"summary": "Barriers for holes were compared with 18 photoemission values from three groups, mostly of simple oxides on GaN. A change of insulator within one group's values was 0.63 eV off, against 1.03 eV for predicting no change, but among the metal oxides alone it was hardly better than predicting no change. Barriers for electrons failed the same check (1.6 eV off, no better than no change), and oxynitrides, the interface's own dipole and the other properties are unchecked.", "properties": {"barrier for holes": {"bar": "missed, with an error in a change of 0.63 eV, where 0.5 was allowed and predicting no change gives 1.03", "least_change_taken_as_resolved": "0.65 eV"}}, "failed": {"barrier for electrons": "an error in a change of 1.63 eV, against a bar of 0.50 and 1.60 for predicting no change"}}, "known_limit": "Against 12 measured cases on GaN and SiC, ten of this method's conduction edges were within about 0.8 eV, as often high as low. MgO's was about 3 eV too low, and that of an oxide of Al and Ti 1.5 eV too high. So a change in the barrier for electrons between insulators was no better than predicting none.", "caveats": ["By our own rule, a cell is partly crystallised if its cations' strongest Bragg peak is over half a perfect crystal's. Glassy ones have 0.15 to 0.4 of it, and some lie between.", "The hybrid's gaps of these glasses can miss those of real films by about 2 eV either way. Silica's is 9.9 eV against a measured 8.9 (Afanas'ev and Stesmans, 2000), and MgO's barriers on GaN are 2.3 eV for holes and 0.1 for electrons, against a measured 1.2 and 2.8 (Supardan and colleagues, 2019)."], "percent_of_stacks_with_a_gap": 100.0, "channel_gap_ev": 3.154, "values": {"electron_barrier_ev": 1.64, "hole_barrier_ev": 0.243, "insulator_gap_ev": 5.037}, "standard_errors_of_sampling": {"electron_barrier_ev": 0.07, "hole_barrier_ev": 0.096, "insulator_gap_ev": 0.085}, "partly_crystallised_but_counted_with_the_rest": {"stacks": "2 of 10", "cells_of_the_glass": "3 of 6"}, "definitions": "The barrier for holes is the channel's valence edge less the insulator's, and that for electrons is the insulator's conduction edge less the channel's. By our own rule, the glass's valence edge passes over one filled level for every 20 anions, which in oxides usually puts it 0.2 to 0.7 eV under the highest, and with nitrogen can put it further. Its conduction edge passes over up to as many empty levels that are spread over fewer than ten atoms.", "run_times": ["r²SCAN and HSE06 on the channel's crystal in our DFT code (4 atoms): 11 s on 16 vCPUs (Intel Xeon).", "melt, quench and vibrations of the glass with PET-MAD, 6 runs (101 atoms): 1,634 to 2,618 s each on 4 vCPUs (AMD EPYC).", "r²SCAN relaxation of the glass in our DFT code, 6 runs (101 atoms): 165 to 549 s each on 16 vCPUs (Intel Xeon).", "levels of the glass in our DFT code, once with HSE06 and twice with dielectric-dependent PBE0, 6 runs (101 atoms): 316 to 961 s each on 16 vCPUs (Intel Xeon).", "melt and quench of the insulator on the channel with PET-MAD, 10 runs (290 atoms): 712 to 1,581 s each on 16 vCPUs (AMD EPYC, Intel Xeon).", "r²SCAN relaxation of the stack in our DFT code, 10 runs (380 atoms): 387 to 1,246 s each on 16 vCPUs (Intel Xeon)."]}